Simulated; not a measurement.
{"formula": "BaZrSi3O9", "space_group": "P-6c2", "property": "lattice thermal conductivity", "of": {"temperature_K": 300}, "method": {"name": "the phonons' Boltzmann equation with three-phonon, four-phonon and isotope scattering, and wave-like tunnelling between branches, on forces from r²SCAN", "program": "The DFT code, phono3py 4.13 and FourPhonon 1.3, with our own scripts for the force constants", "known_error": "In our test of r²SCAN near 300 K on 44 crystals that are bonded in three dimensions, it lay typically 13% above single crystals' measured values and 50% above polycrystals', and one in ten was off by a factor of 2."}, "notes": ["The crystal is taken as perfectly ordered, and any mixing of its elements on one kind of site, as in a solid solution, would usually lower the conductivity, and greatly if their masses differ widely.", "The conductivity is a mean over directions, for the perfect lattice as it is at 0 K, whether or not that survives to this temperature.", "The force constants were fitted to the forces in 50 randomly displaced supercells, with Born charges found by perturbation theory with r²SCAN.", "The strongest bonds set the cubic forces' share, which says little of a loosely held atom.", "The carriers' medians are weighted by the heat that each mode carries, and that of the free path needn't be the product of the other two. These medians follow whichever modes still carry the heat, so more scattering can raise them.", "Branches are counted from the lowest at each wavevector.", "The phonons' mesh has 245 wavevectors, and a listed mode's share of the heat is that of all its equivalent wavevectors together. The modes nearest Γ also stand for the longer waves that the mesh misses, so their shares, and those of the lowest frequencies, depend on the mesh.", "Tunnelling between branches is in the conductivity, and is left out of the shares of the heat and of the medians.", "An element's sites are numbered in the order in which the structure lists them.", "Wavevectors q are in the reciprocal axes of the conventional cell.", "The remaining notes are on the crystal's structure and ground state.", "The gap in r²SCAN is typically 20 to 30% too narrow, by our tests."], "structure": {"cell": {"a": 6.785, "c": 10.059}, "sites": [["Ba", "2a", 0, 0, 0], ["Zr", "2c", "1/3", "2/3", 0], ["Si", "6k", 0.4436, 0.054, 0.25], ["O", "6k", 0.4213, 0.2842, 0.25], ["O", "12l", 0.0857, 0.4061, 0.117]], "relaxed_in": "r²SCAN", "starting_structure": "a calculated one from the Materials Project"}, "values": {"conductivity_W_per_m_K": 2.6, "conductivity_by_axis_W_per_m_K": {"a": 2.2, "b": 2.2, "c": 3.4}, "isotopically_pure_conductivity_W_per_m_K": 2.7, "conductivity_in_100_nm_grains_W_per_m_K": 2.0, "conductivity_by_axis_within_one_100_nm_grain_W_per_m_K": {"a": 1.7, "b": 1.7, "c": 2.7}, "frequency_below_which_heat_is_carried_in_100_nm_grains_cm-1": {"50%": 77, "90%": 348}, "percent_of_heat_by_the_lowest_three_branches_in_100_nm_grains": 44, "lattice_thermal_diffusivity_mm2_per_s": 1.4, "isochoric_heat_capacity_MJ_per_m3_K": 1.92, "heat_carriers": {"median_free_path_nm": 19, "median_speed_km_per_s": 2.9, "median_lifetime_ps": 7.9, "percent_of_heat_capacity_that_carries_half_the_heat": 0.61}, "frequency_below_which_heat_is_carried_cm-1": {"50%": 52, "90%": 302}, "percent_of_heat_by_frequency_cm-1": {"0 to 50": 45, "50 to 100": 23, "100 to 150": 8, "150 to 200": 6, "200 to 250": 3, "250 to 300": 4, "300 to 350": 3, "350 to 400": 1, "400 to 450": 2, "over 450": 4}, "percent_of_heat_by_branch": {"1": 20, "2": 26, "3": 13, "4": 1, "5": 2, "6": 3, "7 to 84": 35}, "modes_that_carry_the_most_heat": [{"branch": 2, "at": "q = (1/7, 0, 1/5)", "equivalent_wavevectors": 12, "frequency_cm-1": 36, "speed_km_per_s": 3.0, "lifetime_ps": 34, "percent_of_heat": 10.9}, {"branch": 3, "at": "q = (1/7, 0, 0)", "equivalent_wavevectors": 6, "frequency_cm-1": 53, "speed_km_per_s": 6.1, "lifetime_ps": 8.5, "percent_of_heat": 6.8}, {"branch": 1, "at": "q = (1/7, 0, 0)", "equivalent_wavevectors": 6, "frequency_cm-1": 28, "speed_km_per_s": 3.0, "lifetime_ps": 32, "percent_of_heat": 6.4}, {"branch": 2, "at": "q = (1/7, 0, 0)", "equivalent_wavevectors": 6, "frequency_cm-1": 29, "speed_km_per_s": 3.2, "lifetime_ps": 28, "percent_of_heat": 6.1}, {"branch": 1, "at": "q = (1/7, 0, 1/5)", "equivalent_wavevectors": 12, "frequency_cm-1": 36, "speed_km_per_s": 2.9, "lifetime_ps": 17, "percent_of_heat": 5.0}, {"branch": 3, "at": "q = (0, 0, 1/5)", "equivalent_wavevectors": 2, "frequency_cm-1": 44, "speed_km_per_s": 5.7, "lifetime_ps": 20, "percent_of_heat": 4.1}, {"branch": 2, "at": "q = (0, 0, 1/5)", "equivalent_wavevectors": 2, "frequency_cm-1": 24, "speed_km_per_s": 3.7, "lifetime_ps": 35, "percent_of_heat": 3.0}, {"branch": 1, "at": "q = (0, 0, 1/5)", "equivalent_wavevectors": 2, "frequency_cm-1": 24, "speed_km_per_s": 3.7, "lifetime_ps": 35, "percent_of_heat": 3.0}], "heat_capacity_weighted_anharmonic_linewidth_percent_of_frequency": 1.9, "cubic_forces_at_classical_thermal_displacements_percent_of_harmonic": 14, "four_phonon_percent_of_heat_carrying_phonons_scattering": 9, "tunnelling_percent_of_conductivity": 15}, "ground_state": {"method": "r²SCAN", "program": "dft", "energy_above_hull_meV_per_atom": 0, "magnetic_order": "none"}, "notes_on_the_results": {"notes": ["The conductivity would be 9% higher without four-phonon scattering, and unchanged in the relaxation-time approximation.", "Our own correction for the longest sound waves, which phono3py's mesh samples poorly, gives 15% of the conductivity.", "The grains' walls are taken to scatter every phonon. The conductivity in grains includes 0.40 W/(m K) of tunnelling, which was calculated again with the walls' scattering added to the modes' widths. The values by axis within one grain include tunnelling.", "Tunnelling isn't calculated again for the mean values without four-phonon scattering and with one isotope of each element, but is held at 0.39 W/(m K).", "By the fitted force constants, the lowest optical mode at Γ is 63 cm⁻¹, moving the atoms mostly along c, with 88% of its kinetic energy on Ba; and the lowest mode of the waves that double the cell, at M, is 32 cm⁻¹, moving the atoms mostly along c, with 82% of its kinetic energy on Ba and 14% on O (10% on O2). Under 40 cm⁻¹ the fit can be off by tens of cm⁻¹, and can hide a weak instability. A mode can be low because its atoms are heavy, so these shares needn't show which atom is held most loosely.", "A separate calculation of its harmonic spectrum, by frozen waves, found no imaginary mode at its own wavevectors."]}, "run_times": {"this_property": ["Drawing of randomly displaced supercells: 2 s on 4 vCPUs (AMD EPYC).", "r²SCAN single point, 48 runs: from 8 s (84 atoms, 1 k-point) to 2.5 min (140 atoms, 6 k-points) on 4 vCPUs, summing to 32 min.", "r²SCAN single point, 4 runs: from 9 s (140 atoms, 1 k-point) to 14 s (140 atoms, 2 k-points) on 16 vCPUs (AMD EPYC), summing to 46 s.", "r²SCAN single point, 2 runs (140 atoms, 4 k-points): 3 s each on one H100 GPU.", "r²SCAN DFPT permittivity and Born charges with their ground state (28 atoms, 48 k-points, further k-points of its own for the field's response): 62 s on 4 vCPUs (Intel Xeon 6975P-C).", "phono3py and FourPhonon, phonon Boltzmann transport with three-phonon scattering and randomly sampled four-phonon processes, after a fit of force constants to given forces (28 atoms, 245 three-phonon q-points): 3.2 min on 16 vCPUs (AMD EPYC).", "Together these used 3.3 vCPU-hours and 6 s of an H100."]}}